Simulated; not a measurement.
{"material": "Fm-3m TiC(100) on Fm-3m ThP(100)", "family": "joints between two conductors", "design": {"substrate": "ThP", "film": "TiC", "fit": 1}, "method": "One abrupt interface between two stoichiometric slabs in vacuum, at 0 K, with the film strained to the substrate. Indices are on the axes of each space group's standard setting. Each crystal was relaxed beforehand in r²SCAN+rVV10 in VASP. The learned potential PET-MAD ranked its faces and endings, and with D3 chose the arrangement, and but for magnetic metals and some other magnets set the film's thinning and inner displacements and each slab's far face, which DFT holds as they are. r²SCAN+rVV10 in our DFT code (PAW, 480 eV, dipole correction) relaxed up to 6 Å on each side of the interface, and the same atoms of each slab alone, for up to three pairs of endings. The values are those of the pair with the highest work of separation less the cost of its two cuts, which is the potential's less what the bare slabs gain in DFT.", "check_against_measurements": {"summary": "The works were compared with published values for 30 pairs. The 6 pairs of solid elements, whose values rest on estimated surface energies, were 0.27 J/m² off (root mean square), but the 24 of a metal on a carbide, nitride or boride, mostly measured as liquid drops and then raised by 28% (the median by which the solid metals' calculated surface energies exceed their liquids' measured surface tensions), were 1.3 J/m² too high on average, and their differences hardly beat predicting none (1.15 against 1.26 J/m²). The work functions of 41 faces, nearly all of elements, were 0.31 eV off, and 0.11 eV too low on average. Works between other compounds, and the distance, are unchecked. About a fifth of the library was added after this comparison: most of its magnets, ordered alloys and semimetals, every crystal of over 24 atoms, and those with Pr, Nd or a noble gas.", "properties": {"work of separation": {"bar": "missed, with an error in a change of 1.18 J/m², against a bar of 0.45 and 1.44 for predicting no change", "least_change_taken_as_resolved": "1.45 J/m²"}, "contact potential": {"bar": "missed, with an error in a change of 0.41 eV, against a bar of 0.30 and 0.82 for predicting no change", "least_change_taken_as_resolved": "0.45 eV"}}}, "warnings": ["Nothing tests how far the two crystals would react in time, or whether this interface could be grown. Other faces, endings or oxygen contents can give very different values."], "substrate": {"formula": "ThP", "space_group": "Fm-3m", "lattice_lengths_A": [5.854, 5.854, 5.854], "face": "(100)", "cells_in_the_ending": 1, "outer_planes_before_relaxing": "ThP, ThP at 2.9 Å", "on_the_relaxed_bare_face": "each element's outermost atom lies at a depth of 0.0 Å for P and 0.2 Å for Th", "bare_work_function_eV": 2.86}, "film": {"formula": "TiC", "space_group": "Fm-3m", "lattice_lengths_A": [4.326, 4.326, 4.326], "face": "(100)", "cells_in_the_ending": 1, "outer_planes_before_relaxing": "TiC, TiC at 2.2 Å", "on_the_relaxed_bare_face": "each element's outermost atom lies at a depth of 0.0 Å for C and 0.1 Å for Ti", "note": "The lattice lengths are the unstrained crystal's, and the bare levels the strained film's.", "bare_work_function_eV": 4.58}, "fit": "9 cells of TiC(100) on 5 of ThP(100), with [01-1] along [01-3], in 85.7 Å² and 148 atoms; the film is strained by +0.9% and +0.9% in the plane and −0.2% along its normal", "values": {"work_of_separation_J_per_m2": 1.55, "shortest_distance_across_A": 2.64, "contact_potential_eV": 1.73}, "standard_errors": {}, "definitions": {"work_of_separation_J_per_m2": "The energy to part the interface into two relaxed slabs, with the film still strained.", "shortest_distance_across_A": "The shortest distance between an atom of the substrate and one of the film.", "contact_potential_eV": "The film's work function less the substrate's, on the bare faces that join."}, "search": ["the learned potential PET-MAD, with D3's dispersion, relaxed 32 placings, and has a work of separation of 1.67 J/m² for this one", "ThP ends, before relaxing and in one cell of its face, in ThP, ThP at 2.9 Å", "TiC ends, before relaxing and in one cell of its face, in TiC, TiC at 2.2 Å"], "other_endings": [], "bonding": "shortest distance across 2.64 Å (C–Th, the film's atom first); contacts within 1.17 times their covalent radii and 0.7 Å of both atoms' shortest: C–Th 9.3 per nm² at 2.64–3.28 Å, Ti–Th 8.2 per nm² at 2.79–3.34 Å, Ti–P 4.7 per nm² at 2.95–2.98 Å", "structure": {"cell_A": [[4.14, 8.279, 0.0], [-8.279, 4.14, 0.0], [0.0, 0.0, 35.84]], "symbols": "Th P Th P Th P Th P Th P Th P Th P Th P Th P Th P Th P Th P Th P Th P Th P Th P Th P Th P Th P Th P Ti C Ti C Ti C Ti C Ti C Ti C Ti C Ti C Ti C Ti C Ti C Ti C Ti C Ti C Ti C Ti C Ti C Ti C Ti C Ti C Ti C Ti C Ti C Ti C Ti C Ti C Ti C Ti C Ti C Ti C Ti C Ti C Ti C Ti C Ti C Ti C Ti C Ti C Ti C Ti C Ti C Ti C Ti C Ti C Ti C Ti C Ti C Ti C Ti C Ti C Ti C Ti C Ti C Ti C", "substrate_atoms": 40, "positions_from_the_learned_potential_A": [[-2.06, 6.21, 7.0], [-4.13, 4.14, 6.8], [-4.14, 4.14, 9.79], [-2.07, 6.21, 9.78], [-2.07, 6.21, 12.69], [-4.14, 4.15, 12.72], [-4.05, 4.07, 15.64], [-2.07, 6.2, 15.59], [-2.06, 10.35, 7.0], [-4.13, 8.28, 6.8], [-4.14, 8.28, 9.79], [-2.07, 10.35, 9.78], [-2.06, 10.36, 12.67], [-4.13, 8.28, 12.72], [-4.21, 8.19, 15.64], [-2.05, 10.4, 15.54], [-6.2, 6.21, 7.0], [-8.27, 4.14, 6.8], [-8.28, 4.14, 9.79], [-6.21, 6.21, 9.78], [-6.22, 6.22, 12.67], [-8.28, 4.14, 12.83], [-4.14, 12.41, 15.85], [-6.26, 6.22, 15.54], [2.08, 6.21, 7.0], [0.01, 4.14, 6.8], [0.0, 4.14, 9.79], [2.07, 6.21, 9.78], [2.08, 6.21, 12.67], [-0.0, 4.15, 12.73], [0.07, 4.22, 15.65], [2.13, 6.2, 15.54], [-2.06, 2.07, 7.0], [0.01, 8.28, 6.8], [0.0, 8.28, 9.79], [-2.07, 2.07, 9.78], [-2.07, 2.06, 12.66], [-0.0, 8.28, 12.73], [-0.08, 8.35, 15.65], [-2.08, 2.01, 15.54], [2.09, 7.63, 28.95], [0.02, 6.94, 29.04], [0.02, 6.94, 26.87], [2.09, 7.63, 26.88], [2.09, 7.63, 24.73], [0.02, 6.94, 24.74], [0.03, 6.94, 22.59], [2.09, 7.63, 22.58], [2.08, 7.64, 20.47], [0.04, 6.93, 20.43], [0.0, 6.89, 18.42], [2.12, 7.69, 18.19], [-0.67, 2.11, 28.95], [-2.74, 1.42, 29.04], [-2.74, 1.42, 26.87], [-0.67, 2.11, 26.88], [-0.67, 2.11, 24.73], [-2.73, 1.42, 24.74], [-2.74, 1.43, 22.58], [-0.67, 2.11, 22.58], [-0.66, 2.13, 20.47], [-2.73, 1.43, 20.38], [-2.67, 1.43, 18.26], [-0.61, 2.09, 18.18], [0.71, 4.87, 28.95], [-1.36, 4.18, 29.04], [-1.36, 4.18, 26.87], [0.71, 4.87, 26.88], [0.71, 4.87, 24.73], [-1.35, 4.18, 24.74], [-1.36, 4.18, 22.59], [0.71, 4.86, 22.57], [0.73, 4.84, 20.42], [-1.37, 4.17, 20.42], [-1.41, 4.21, 18.42], [0.65, 4.82, 18.16], [-3.43, 10.39, 28.95], [-5.5, 9.7, 29.04], [-5.5, 9.7, 26.87], [-3.43, 10.39, 26.88], [-3.43, 10.39, 24.73], [-5.49, 9.7, 24.74], [-5.5, 9.69, 22.58], [-3.43, 10.38, 22.58], [-3.43, 10.38, 20.47], [2.77, 5.56, 20.38], [2.77, 5.63, 18.27], [-3.49, 10.42, 18.2], [-6.19, 4.87, 28.95], [-8.26, 4.18, 29.04], [-8.25, 4.18, 26.87], [-6.19, 4.87, 26.88], [-6.19, 4.87, 24.73], [-8.25, 4.18, 24.74], [-8.25, 4.18, 22.62], [-6.18, 4.87, 22.58], [-6.17, 4.87, 20.47], [-8.26, 4.18, 20.51], [0.02, 0.05, 18.59], [-6.21, 4.81, 18.19], [-4.81, 7.63, 28.95], [-6.88, 6.94, 29.04], [-6.88, 6.94, 26.87], [-4.81, 7.63, 26.88], [-4.81, 7.63, 24.73], [-6.87, 6.94, 24.74], [-6.87, 6.95, 22.58], [-4.81, 7.63, 22.57], [-4.82, 7.66, 20.42], [-6.86, 6.93, 20.38], [-6.86, 6.87, 18.27], [-4.75, 7.68, 18.15], [-0.67, 9.01, 28.95], [-2.74, 8.32, 29.04], [-2.74, 8.32, 26.87], [-0.67, 9.01, 26.88], [-0.67, 9.01, 24.73], [-2.73, 8.32, 24.74], [-2.73, 8.33, 22.59], [-0.66, 9.01, 22.57], [-0.64, 9.03, 20.42], [-2.73, 8.33, 20.42], [-2.68, 8.3, 18.42], [-0.62, 8.95, 18.15], [-3.43, 3.49, 28.95], [-5.5, 2.8, 29.04], [-5.5, 2.8, 26.87], [-3.43, 3.49, 26.88], [-3.43, 3.49, 24.73], [-5.49, 2.8, 24.74], [-5.49, 2.8, 22.58], [-3.43, 3.49, 22.57], [-3.46, 3.47, 20.42], [-5.5, 2.79, 20.39], [-5.57, 2.79, 18.28], [-3.47, 3.55, 18.15], [-2.05, 6.25, 28.95], [-4.12, 5.56, 29.04], [-4.12, 5.56, 26.87], [-2.05, 6.25, 26.88], [-2.05, 6.25, 24.73], [-4.11, 5.56, 24.74], [-4.12, 5.56, 22.59], [-2.05, 6.25, 22.58], [-2.05, 6.25, 20.49], [-4.13, 5.57, 20.42], [-4.09, 5.61, 18.41], [-2.04, 6.26, 18.36]], "relaxed_positions_A": [[-2.06, 6.21, 7.0], [-4.13, 4.14, 6.8], [-4.14, 4.14, 9.79], [-2.07, 6.21, 9.78], [-2.07, 6.21, 12.67], [-4.14, 4.14, 12.74], [-4.07, 4.08, 15.72], [-2.07, 6.21, 15.54], [-2.06, 10.35, 7.0], [-4.13, 8.28, 6.8], [-4.14, 8.28, 9.79], [-2.07, 10.35, 9.78], [-2.07, 10.35, 12.68], [-4.14, 8.28, 12.74], [-4.2, 8.21, 15.72], [-2.05, 10.4, 15.55], [-6.2, 6.21, 7.0], [-8.27, 4.14, 6.8], [-8.28, 4.14, 9.79], [-6.21, 6.21, 9.78], [-6.21, 6.22, 12.68], [-8.28, 4.14, 12.83], [-4.14, 12.42, 15.85], [-6.26, 6.23, 15.55], [2.08, 6.21, 7.0], [0.01, 4.14, 6.8], [0.0, 4.14, 9.79], [2.07, 6.21, 9.78], [2.07, 6.21, 12.68], [0.01, 4.14, 12.74], [0.07, 4.21, 15.72], [2.13, 6.2, 15.55], [-2.06, 2.07, 7.0], [0.01, 8.28, 6.8], [0.0, 8.28, 9.79], [-2.07, 2.07, 9.78], [-2.07, 2.07, 12.68], [0.0, 8.28, 12.74], [-0.06, 8.35, 15.72], [-2.08, 2.02, 15.55], [2.09, 7.63, 29.07], [0.02, 6.94, 29.16], [0.02, 6.94, 26.99], [2.09, 7.63, 27.0], [2.09, 7.63, 24.85], [0.02, 6.94, 24.86], [0.03, 6.94, 22.71], [2.09, 7.63, 22.69], [2.08, 7.63, 20.58], [0.04, 6.93, 20.55], [-0.01, 6.89, 18.54], [2.11, 7.68, 18.3], [-0.67, 2.11, 29.07], [-2.74, 1.42, 29.16], [-2.74, 1.42, 26.99], [-0.67, 2.11, 27.0], [-0.67, 2.11, 24.85], [-2.74, 1.42, 24.86], [-2.74, 1.42, 22.7], [-0.67, 2.11, 22.69], [-0.67, 2.12, 20.58], [-2.74, 1.43, 20.5], [-2.68, 1.45, 18.38], [-0.62, 2.09, 18.3], [0.71, 4.87, 29.07], [-1.36, 4.18, 29.16], [-1.36, 4.18, 26.99], [0.71, 4.87, 27.0], [0.71, 4.87, 24.85], [-1.36, 4.18, 24.86], [-1.36, 4.17, 22.71], [0.71, 4.86, 22.68], [0.73, 4.84, 20.56], [-1.37, 4.16, 20.55], [-1.41, 4.21, 18.54], [0.64, 4.84, 18.25], [-3.43, 10.39, 29.07], [-5.5, 9.7, 29.16], [-5.5, 9.7, 26.99], [-3.43, 10.39, 27.0], [-3.43, 10.39, 24.85], [-5.5, 9.7, 24.86], [-5.5, 9.7, 22.7], [-3.43, 10.39, 22.69], [-3.43, 10.37, 20.58], [2.77, 5.55, 20.5], [2.75, 5.62, 18.38], [-3.48, 10.41, 18.31], [-6.19, 4.87, 29.07], [-8.26, 4.18, 29.16], [-8.26, 4.18, 26.99], [-6.19, 4.87, 27.0], [-6.19, 4.87, 24.85], [-8.26, 4.18, 24.86], [-8.26, 4.18, 22.72], [-6.19, 4.86, 22.69], [-6.17, 4.87, 20.58], [-8.26, 4.18, 20.59], [0.02, 0.04, 18.64], [-6.21, 4.81, 18.31], [-4.81, 7.63, 29.07], [-6.88, 6.94, 29.16], [-6.88, 6.94, 26.99], [-4.81, 7.63, 27.0], [-4.81, 7.63, 24.85], [-6.88, 6.94, 24.86], [-6.88, 6.94, 22.7], [-4.81, 7.63, 22.68], [-4.83, 7.65, 20.56], [-6.86, 6.94, 20.5], [-6.85, 6.87, 18.38], [-4.74, 7.65, 18.24], [-0.67, 9.01, 29.07], [-2.74, 8.32, 29.16], [-2.74, 8.32, 26.99], [-0.67, 9.01, 27.0], [-0.67, 9.01, 24.85], [-2.74, 8.32, 24.86], [-2.74, 8.32, 22.71], [-0.67, 9.01, 22.68], [-0.65, 9.03, 20.56], [-2.73, 8.33, 20.55], [-2.69, 8.29, 18.54], [-0.64, 8.93, 18.25], [-3.43, 3.49, 29.07], [-5.5, 2.8, 29.16], [-5.5, 2.8, 26.99], [-3.43, 3.49, 27.0], [-3.43, 3.49, 24.85], [-5.5, 2.8, 24.86], [-5.5, 2.8, 22.7], [-3.43, 3.49, 22.68], [-3.45, 3.47, 20.56], [-5.5, 2.78, 20.5], [-5.56, 2.76, 18.39], [-3.46, 3.56, 18.24], [-2.05, 6.25, 29.07], [-4.12, 5.56, 29.16], [-4.12, 5.56, 26.99], [-2.05, 6.25, 27.0], [-2.05, 6.25, 24.85], [-4.12, 5.56, 24.86], [-4.12, 5.56, 22.71], [-2.05, 6.25, 22.71], [-2.05, 6.25, 20.62], [-4.13, 5.56, 20.54], [-4.09, 5.6, 18.53], [-2.05, 6.25, 18.53]], "largest_force_eV_per_A": 0.028}, "run_times": ["structure search with the learned potential PET-MAD and D3 (148 atoms): 111 s on 16 vCPUs (AMD EPYC).", "r²SCAN+rVV10 relaxation of a slab in our DFT code, 3 runs (40 to 148 atoms): 33 to 430 s each on 16 vCPUs (Intel Xeon).", "r²SCAN+rVV10 single point of a slab in our DFT code, 3 runs (40 to 148 atoms): 45 to 329 s each on 16 vCPUs (Intel Xeon)."]}